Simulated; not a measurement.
{"formula": "FrHg3Cl7", "space_group": "C2/m", "property": "spin–orbit splittings at the band edges", "method": {"name": "r²SCAN with spin–orbit coupling", "program": "dft", "known_error": "In our tests on 11 semiconductors with no atom heavier than tellurium, r²SCAN's split-off energies were typically 5% under the measured ones (in Carrier and Wei, arXiv:cond-mat/0403409), while its gaps are usually too narrow, and its spin splittings have had only one test against measurement (Sakano et al., arXiv:1205.3005)."}, "notes": ["The bands, and so the gap, were made self-consistent with spin–orbit coupling, with no atom moved.", "The crystal has an inversion, which with time reversal keeps every level twofold, so no band's spins are split.", "Coordinates of k are in the reciprocal axes of the conventional cell.", "The remaining notes are on the crystal's structure and ground state.", "Nearly all the compounds of Fr from which the hull is built are copies of like elements' compounds, so a missing competing phase is likelier than usual.", "The gap of a halide in r²SCAN+rVV10 is typically 25 to 35% too narrow, by our tests."], "caution": "The crystal's structure or ground state is in some doubt; see the notes after the results.", "structure": {"cell": {"a": 8.752, "b": 10.542, "c": 6.703, "beta": 91.89}, "sites": [["Fr", "2a", 0, 0, 0], ["Hg", "2b", 0, 0.5, 0], ["Hg", "4h", 0, 0.2663, 0.5], ["Cl", "2c", 0, 0, 0.5], ["Cl", "4i", 0.3518, 0, 0.2833], ["Cl", "8j", 0.1716, 0.2909, 0.2341]], "relaxed_in": "r²SCAN+rVV10", "starting_structure": "a guess, made by putting other elements into another crystal's structure, with its cell estimated from like compounds, by learned potentials and a fit to DFT's volumes"}, "values": {"r²SCAN_gap_without_the_coupling_eV": 2.63, "r²SCAN_gap_with_the_coupling_eV": 2.6, "valence_top_at": "zone-boundary point k = (0.5, 0.5, 0)", "conduction_bottom_at": "Γ", "valence_split_off_energy_eV": 0.094, "valence_spin_splitting_meV": 0, "valence_spin_splitting_coefficient_α_eV_Å": 0, "conduction_spin_splitting_meV": 0, "conduction_spin_splitting_coefficient_α_eV_Å": 0}, "ground_state": {"method": "r²SCAN+rVV10", "program": "dft", "energy_above_hull_meV_per_atom": 25, "magnetic_order": "none"}, "notes_on_the_results": {"notes": ["Without the coupling, the valence edge at the zone-boundary point k = (0.5, 0.5, 0) has three levels within 171 meV. With it, the second pair of levels there lies 90 meV lower than the first, and the third 199 meV lower. That fits one threefold level which the crystal field has split, with a split-off energy of 94 meV, though the levels' orbitals weren't examined.", "Without the coupling, the conduction edge isn't a threefold level that lies clear of the other bands, so it gets no split-off energy.", "The remaining notes are on the crystal's structure and ground state.", "The crystal's strongest bonds, judged by their lengths, formed layers before its relaxation, and now form a three-dimensional network."]}, "run_times": {"this_property": ["r²SCAN single point, 2 runs (11 atoms): 23 s (36 k-points) and 57 s (144 k-points) on 4 vCPUs (Intel Xeon).", "r²SCAN single point with band energies (11 atoms, 36 k-points, bands at 76 k-points): 11 s on 16 vCPUs (Intel Xeon).", "r²SCAN single point with band energies, 2 runs (11 atoms, 36 k-points): 29 s (bands at 15 k-points) and 34 s (bands at 28 k-points) on 4 vCPUs (Intel Xeon).", "r²SCAN+SOC single point with band energies (11 atoms, 36 k-points, with a search for the band edges over many further k-points): 2.8 min on 16 vCPUs (AMD EPYC).", "Together these used 56 vCPU-minutes."]}}